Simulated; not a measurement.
{"formula": "Ga2PoSe2", "space_group": "I4_1md", "property": "Bader charges", "method": {"name": "r²SCAN+rVV10, with Bader's analysis of the density", "program": "our DFT code", "known_error": "In our tests on over 100 crystals, our DFT code's and VASP's mean charges of an element differed by 0.01 e in the median, and by about 0.3 e at most, in perchlorates, where our DFT code's match a calculation with all the electrons."}, "notes": ["A Bader charge is not an oxidation state: in a salt it's usually smaller, and in an alloy it also counts how the atoms share the space.", "Our own script averages the atoms' charges, and gives any maximum of the density on a bond between two like atoms of a non-metal or metalloid to those atoms.", "The values leave out spin–orbit coupling.", "The remaining notes are on the crystal's structure and ground state.", "Nearly all the compounds of Po from which the hull is built are copies of like elements' compounds, so a missing competing phase is likelier than usual.", "Without spin–orbit coupling, the gap in r²SCAN+rVV10 of a compound of Pb, Bi or Po can be far wider than the real one, as it is in PbTe and Bi₂Te₃.", "With spin–orbit coupling a gap in r²SCAN+rVV10 is usually too narrow, so it needn't be nearer the real one than the gap without."], "structure": {"cell": {"a": 7.372, "c": 10.564}, "sites": [["Ga", "8b", 0, 0.2228, 0], ["Po", "4a", 0, 0, 0.5886], ["Se", "8b", 0, 0.2519, 0.228]], "relaxed_in": "r²SCAN+rVV10", "starting_structure": "a guess, made by putting other elements into another crystal's structure, with its cell estimated from like compounds, by learned potentials and a fit to DFT's volumes"}, "values": {"mean_charges_e": {"Ga": 0.87, "Po": -0.3, "Se": -0.72}, "mean_basin_volumes_Å3": {"Ga": 16.0, "Po": 48.0, "Se": 31.7}}, "ground_state": {"method": "r²SCAN+rVV10", "program": "our DFT code", "energy_above_hull_meV_per_atom": 0, "magnetic_order": "none"}, "run_times": {"this_property": ["Our DFT code, r²SCAN+rVV10 single point with Bader charges (10 atoms, 5×5×5 k-mesh): 36 s on 4 vCPUs (Intel Xeon)."]}}